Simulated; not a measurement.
{"formula": "Hf5In3B", "space_group": "P6_3/mcm", "property": "optical response and colour of a metal", "method": {"name": "r²SCAN", "program": "dft", "known_error": "In our tests on 21 metals, its reflectance near 633 nm missed the measured one by 4 percentage points in the median, but by 19 to 28 in copper, TiN and AuAl₂, and in an earlier test by 38 in VN."}, "notes": ["The spectrum is that of independent particles, without local fields or spin–orbit coupling. The free electrons' damping isn't calculated, but taken as 0.1 eV. The transitions between bands are smeared by 0.1 eV, and their lifetimes, which would smooth peaks and dips, are left out.", "A reflectance is a flat surface's at normal incidence, and the colour is that of its mirror reflection in daylight. They and ε are means over polarisations. The film is free-standing and has that mean ε, and the sunlight is AM1.5G. The sphere is far smaller than the wavelength, and a value for a range is a mean over photon energy.", "The lowest plasmon is taken as the first energy at which ε₁ rises through zero with an ε₂ under 2, or under 5 if that zero is sharp. The strongest peak of energy loss can lie far higher. Over 8 eV ε₁ often grazes zero, so the plasmon can be many eV wide, and another zero could have counted. Its energy hasn't been tested against measurement."], "values": {"unscreened_plasma_energy_of_free_electrons_eV": 2.91, "least_unscreened_plasma_energy_over_polarisations_eV": 1.49, "polarisation_of_plasmon_and_onset": "along c", "lowest_plasmon_eV": 14.46, "interband_onset_eV": null, "reflectance_percent": {"450 nm": 49, "550 nm": 49, "633 nm": 53, "650 nm": 54}, "permittivity_at_633_nm": {"ε1": -0.21, "ε2": 19}, "interband_ε2": {"0.5 eV": 54, "0.75 eV": 40, "1 eV": 28, "1.25 eV": 28, "1.5 eV": 25, "2 eV": 18, "3 eV": 11, "5 eV": 9.5}, "plasmonic_quality_−ε1/ε2_at_633_nm": 0.01, "colour_CIELAB": {"L*": 76, "a*": 1, "b*": 1, "C*": 1}, "sunlight_absorbed_by_an_opaque_piece_percent": 45, "daylight_through_a_10_nm_film_percent": 26, "width_of_hyperbolic_range_eV": 0.0, "absorption_of_a_small_sphere_in_water_um2_per_um3": {"400 to 700 nm": 17, "700 to 1350 nm": 5.2}, "mean_interband_ε2_from_800_to_2500_nm": 33}, "structure": {"cell": {"a": 8.514, "c": 5.722}, "sites": [["Hf", "4d", "1/3", "2/3", 0], ["Hf", "6g", 0.2256, 0, 0.25], ["In", "6g", 0.6026, 0, 0.25], ["B", "2b", 0, 0, 0]], "relaxed_in": "r²SCAN", "starting_structure": "a guess, made by putting other elements into another crystal's structure, and relaxing or resizing it with learned potentials"}, "ground_state": {"method": "r²SCAN", "program": "dft", "energy_above_hull_meV_per_atom": 0, "magnetic_order": "none"}, "notes_on_the_results": {"notes": ["The free electrons' plasma energy is 2.91 eV (1.5 across c and 4.6 along c). The plasmon is given for light polarised along c, where the crystal conducts best. That polarisation's ε₁ first rises through zero at 1.75 eV, but with an ε₂ of 16 that is too damped to count as a plasmon. The lowest zero that is sharp, or has little loss, is the plasmon at 14.46 eV.", "Up to 8 eV, the mean ε₂ of the transitions between bands has a local peak of 10 at 6.3 eV. For light polarised along c, the ε₂ of the transitions between bands is already over 1 at 0.3 eV, the lowest energy that is looked at, so no onset is given. A clear window, in which it stays under 1 just above the plasmon, is looked for only where the plasmon lies under 5 eV.", "At 633 nm, by axis, ε is −1.6 + 19i across c and 2.6 + 19i along c. Depending on the polarisation, it reflects 54% across c and 50% along c, a contrast of 4 points.", "The absorption of a small sphere of it in water has no strong, clear peak between 0.5 and 5 eV, but rises to 45 μm² per μm³ by 5 eV. The sphere's plasmon needs ε₁ near −3.5 and a small ε₂.", "From 2.39 eV to 4.05 eV, ε₁ is negative for one polarisation and positive for another, and that is the widest of several such stretches. But to count as hyperbolic it has to be larger in size than ε₂ in both, and no such range is 0.05 eV wide. Within that stretch it comes nearest at 3.04 eV, where ε is 2.6 + 11i across c and −3.0 + 11i along c."]}, "run_times": {"this_property": ["r²SCAN single point with independent-particle optics (18 atoms, 200 k-points, 328 bands, k·p interpolation between the k-points): 5.1 min on 4 vCPUs (Intel Xeon)."]}}